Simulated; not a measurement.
{"formula": "NiRhCuIn", "space_group": "F-43m", "property": "optical response and colour of a metal", "method": {"name": "r²SCAN", "program": "dft", "known_error": "In our tests on 21 metals, its reflectance near 633 nm missed the measured one by 4 percentage points in the median, but by 19 to 28 in copper, TiN and AuAl₂, and in an earlier test by 38 in VN."}, "notes": ["The spectrum is that of independent particles, without local fields or spin–orbit coupling. The free electrons' damping isn't calculated, but taken as 0.1 eV. The transitions between bands are smeared by 0.1 eV, and their lifetimes, which would smooth peaks and dips, are left out.", "A reflectance is a flat surface's at normal incidence, and the colour is that of its mirror reflection in daylight. They and ε are means over polarisations. The film is free-standing and has that mean ε, and the sunlight is AM1.5G. The sphere is far smaller than the wavelength, and a value for a range is a mean over photon energy.", "r²SCAN puts the filled d bands of Cu too high, so any transitions from them begin too low, in a true metal by some tenths of an eV.", "The lowest plasmon is taken as the first energy at which ε₁ rises through zero with an ε₂ under 2, or under 5 if that zero is sharp. The strongest peak of energy loss can lie far higher. Over 8 eV ε₁ often grazes zero, so the plasmon can be many eV wide, and another zero could have counted. Its energy hasn't been tested against measurement."], "structure": {"cell": {"a": 6.053}, "sites": [["Ni", "4a", 0, 0, 0], ["Rh", "4b", 0.5, 0.5, 0.5], ["Cu", "4c", 0.25, 0.25, 0.25], ["In", "4d", 0.75, 0.75, 0.75]], "relaxed_in": "r²SCAN", "starting_structure": "a calculated one from the Alexandria database"}, "values": {"unscreened_plasma_energy_of_free_electrons_eV": 4.88, "lowest_plasmon_eV": 13.26, "interband_onset_eV": null, "reflectance_percent": {"450 nm": 50, "550 nm": 57, "633 nm": 57, "650 nm": 57}, "permittivity_at_633_nm": {"ε1": -3.7, "ε2": 18}, "interband_ε2": {"0.5 eV": 23, "0.75 eV": 34, "1 eV": 33, "1.25 eV": 32, "1.5 eV": 25, "2 eV": 18, "3 eV": 8.9, "5 eV": 5.6}, "plasmonic_quality_−ε1/ε2_at_633_nm": 0.2, "colour_CIELAB": {"L*": 80, "a*": -2, "b*": 6, "C*": 6}, "sunlight_absorbed_by_an_opaque_piece_percent": 41, "daylight_through_a_10_nm_film_percent": 27, "absorption_of_a_small_sphere_in_water_um2_per_um3": {"400 to 700 nm": 21, "700 to 1350 nm": 5.2}, "mean_interband_ε2_from_800_to_2500_nm": 31}, "ground_state": {"method": "r²SCAN", "program": "dft", "energy_above_hull_meV_per_atom": 110, "magnetic_order": "none"}, "notes_on_the_results": {"notes": ["The mean ε₁ first rises through zero at 3.73 eV, but with an ε₂ of 6.9 that is too damped to count as a plasmon. The lowest zero that is sharp, or has little loss, is the plasmon at 13.26 eV.", "Up to 8 eV, the mean ε₂ of the transitions between bands has local peaks of 35 at 0.9 eV, 8.5 at 4.2 eV, 7.1 at 6.4 eV and 6.6 at 7.2 eV. It is already over 1 at 0.3 eV, the lowest energy that is looked at, so no onset is given. A clear window, in which it stays under 1 just above the plasmon, is looked for only where the plasmon lies under 5 eV.", "Between 0.5 and 5 eV, a small sphere of it in water absorbs with its most prominent peak at 4.80 eV, where its cross-section for each volume is 65 μm² per μm³ and ε is −0.13 + 6.0i. The sphere's plasmon needs ε₁ near −3.5 and a small ε₂."]}, "run_times": {"this_property": ["r²SCAN single point with independent-particle optics (4 atoms, 10×10×10 k-mesh, 63 bands, k·p interpolation between the k-points): 50 s on 4 vCPUs (AMD EPYC)."]}}